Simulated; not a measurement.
{"step": "CH3C(CH)O* → CH3CO* + CH*", "face": "W(110)", "about": "Part of a network of reactions for the thermal atomic layer deposition of W on itself. The slab was cut from the crystal at rev-vdW-DF2's lattice (a = 3.172 Å), and is 6.7 Å thick, with its lowest 50% of atoms held. In rev-vdW-DF2's tests of this slab with Cl, CO and an adatom, a finer k-mesh than the energies' moved an energy of adsorption by up to 0.04 eV (2.1%), a wider cell (where the site was the same) by 0.010 eV (0.5%), and more held layers by 0.02 eV (0.8%), where the percentages are of those energies' mean size.", "method": "Plane-wave PAW DFT in our DFT code. rev-vdW-DF2 made the structures and vibrations, from starts that learned potentials proposed, and r²SCAN+rVV10, optB88-vdW and RPBE are single points on those structures. optB88-vdW is close kin to rev-vdW-DF2, so their agreement shows little, and RPBE has no dispersion, so it binds large fragments too weakly. A star marks what is adsorbed. Each fragment is alone in its cell on a clean face, where a film that grows is crowded and rough. Energies are electronic, with no zero-point energy unless they say so. The slab is W64, with its lowest 32 atoms held, in a cell of 1.14 nm² by 25 Å, with a dipole correction. Its k-mesh is 3×3 for structures and 3×3 for energies, which are extrapolated from a Gaussian smearing of 0.2 eV. Each energy had a search for lower electronic states. rev-vdW-DF2's also tested for a magnet, and the other methods have spin only where it found one. Wavenumbers are with the slab held still, so by the reduced mass the stretch of a bond to one of its atoms is too low, by up to about half where that atom is much the lighter. Reactants and products are each at their lowest found, and apart, from runs that aren't among those timed here. Atoms count as bonded within 1.22 times the sum of their covalent radii plus 0.1 Å, and hollows of different stacking aren't told apart.", "search": "The learned potential PET-MAD began 18 scans and 40 guesses with the bonds half made, and refined the lowest, which it also tried at 24 other places. Another learned potential climbed from 32 copies of the lowest tops. DFT tried 2 of the lowest paths, and a lower one may exist. Moves between sites and conformers are taken to be faster than the step. One calculator jumped between all these structures, which is the likely cause of any warning on its trajectory's energy.", "known_errors": ["Against 15 barriers of small molecules on Ru, Rh, Ir and NiAl, derived from measurements (three are those of functionals that match molecular beams, one of them RPBE), the mean absolute error was 0.41 eV (46% of the mean size) in rev-vdW-DF2, 0.50 (55%) in r²SCAN+rVV10, 0.35 (39%) in optB88-vdW and 0.16 (18%) in RPBE. On average rev-vdW-DF2 put the 7 from the gas 0.56 eV (77%) too low, the 5 splittings on the surface 0.29 eV (31%) too low and the 3 recombinations 0.28 eV (22%) too high. In rev-vdW-DF2, 29 differences between them of over 0.2 eV (0.87 on average) were 58% off, and 86% had the right sign. So rev-vdW-DF2 missed our pass mark (0.2 eV and 25%, with differences under 50% off and 85% right in sign). RPBE met it. Trends between faces are barely tested. No measured case had a halogen, a precursor or a large ligand, or was on Mo or a silicide.", "A random 162 steps were searched again on PET-MAD alone, about three times as hard and from another seed. In rev-vdW-DF2 its top was over 0.1 eV lower (about 14% of a typical barrier) in 24, and that much higher in 11. Only 10 of the lower ones were converged saddles that lead to the products, and those were at most 0.5 eV lower.", "As a test of the program alone, VASP made r²SCAN+rVV10 single points on the same structures for 1099 steps of smaller fragments without spin. Its barriers differed from our DFT code's by a mean 0.004 eV (0.6% of their mean size), and by at most 0.03."], "outcome": "The top is a saddle that was converged on DFT's forces, with a negative curvature along its mode. DFT relaxations from its two sides gave the structures before and after it. Those could stop at 0.05 eV/Å, so either may be a shelf and no true minimum.", "top_above_the_reactants_eV": {"rev-vdW-DF2": 0.53, "r²SCAN+rVV10": 0.51, "optB88-vdW": 0.51, "RPBE": 0.52, "range": "0.02 eV, 4% of their mean size (0.02 eV without RPBE)"}, "reaction_energy_eV": {"rev-vdW-DF2": -0.8, "r²SCAN+rVV10": -0.96, "optB88-vdW": -0.81, "RPBE": -0.83, "range": "0.16 eV, 19% of their mean size (0.16 eV without RPBE)", "signs": "agree"}, "rates": {"about": "By transition-state theory, at kT/h over the highest in free energy of the top and the two sides, with no tunnelling, diffusion or count of equivalent paths. Where two fragments meet, a constant is per site, and is to be multiplied by both coverages. The adsorbate's atoms vibrate harmonically on a rigid slab, with imaginary modes and those under 50 cm⁻¹ raised to that, which understates the entropy of what is loosely bound.", "°C": [200, 300, 400], "forward": {"rev-vdW-DF2_zero_point_change_to_the_top_eV": -0.05, "rev-vdW-DF2_prefactor_over_the_top_at_300_°C_per_s": "6.6e+12", "log10_rate_constant_per_s": {"rev-vdW-DF2": [7.6, 8.6, 9.2], "r²SCAN+rVV10": [7.9, 8.8, 9.4], "optB88-vdW": [7.8, 8.7, 9.4], "RPBE": [7.7, 8.6, 9.3], "range": [0.3, 0.2, 0.2], "range_without_RPBE": [0.3, 0.2, 0.2]}}, "backward": {"rev-vdW-DF2_zero_point_change_to_the_top_eV": 0.02, "rev-vdW-DF2_prefactor_over_the_top_at_300_°C_per_s": "3.1e+12", "log10_rate_constant_per_s": {"rev-vdW-DF2": [-1.9, 0.6, 2.3], "r²SCAN+rVV10": [-3.4, -0.6, 1.3], "optB88-vdW": [-1.8, 0.7, 2.4], "RPBE": [-2.2, 0.4, 2.2], "range": [1.6, 1.3, 1.1], "range_without_RPBE": [1.6, 1.3, 1.1]}}}, "in_rev-vdW-DF2": {"apart": {"CH3C(CH)O*": "C to 3 W; C to 2 W; O to 2 W", "CH3CO*": "C to 3 W; O to 2 W", "CH*": "C to 4 W"}, "along_the_path": {"before": {"eV_against_the_top_on_the_structures_mesh": -0.34, "parting_C1–C3_Å": 1.48, "bonded": "C to 3 W; C to 2 W; O to 2 W"}, "top": {"eV_against_the_top_on_the_structures_mesh": 0.0, "parting_C1–C3_Å": 1.93, "bonded": "C to 3 W; C to 1 W; O to 2 W"}, "after": {"eV_against_the_top_on_the_structures_mesh": -1.12, "parting_C1–C3_Å": 3.21, "bonded": "C to 4 W; C to 3 W; O to 2 W"}}, "at_the_top": {"bonds_to_the_slab_Å": {"C1–W(s)": [2.09, 2.23, 2.3], "C3–W(s)": [2.1], "O8–W(s)": [2.13, 2.17]}, "own_bonds_Å": {"C1–H2": 1.1, "C1–C3": 1.93, "C3–C4": 1.5, "C4–H5": 1.1, "C4–H6": 1.1, "C4–H7": 1.1, "C3–O8": 1.4}, "bader_charge_e": -1.63, "bader_charges_e": {"C1": -0.9, "H2": 0.08, "C3": 0.18, "C4": 0.03, "H5": 0.03, "H6": 0.03, "H7": 0.04, "O8": -1.1}, "work_function_eV": {"clean": 5.02, "with_it": 4.54}, "d_band_centre_of_the_bonded_atoms_when_clean_eV": 0.0, "largest_move_of_a_slab_atom_Å": 0.16, "wavenumbers_cm-1": "357i 121 164 206 240 304 355 383 455 540 597 667 848 884 981 1059 1110 1335 1408 1414 2925 2988 3009 3034", "structure_Å": "C1 0.00 0.00 1.38; H2 -0.16 0.26 2.44; C3 0.60 -1.77 1.86; C4 1.10 -1.83 3.27; H5 1.96 -1.16 3.41; H6 0.30 -1.58 3.99; H7 1.43 -2.86 3.48; O8 -0.62 -2.43 1.70; W(s) -1.37 -1.19 0.09; W(s) 1.54 -1.12 0.10; W(s) 0.61 1.47 0.02; W(s) -0.31 -3.76 0.06"}}, "run_times": ["a search for a fragment's poses with the learned potential PET-MAD (72 atoms): 425 s on 16 vCPUs (Intel Xeon).", "a search for a step's saddles with the learned potential PET-MAD (72 atoms): 245 s on 16 vCPUs (AMD EPYC).", "rev-vdW-DF2 search for a saddle and its ends in our DFT code, with the learned potential PET-MAD choosing the steps (72 atoms): 2,429 s on 16 vCPUs (Intel Xeon).", "rev-vdW-DF2 relaxation of a slab in our DFT code (64 atoms): 78 s on 16 vCPUs (Intel Xeon).", "rev-vdW-DF2 single point on a slab in our DFT code, with a search for lower electronic states, 3 runs (64 to 72 atoms): 122 to 412 s each on 16 vCPUs (AMD EPYC, Intel Xeon).", "r²SCAN+rVV10 single point on a slab in our DFT code, with a search for lower electronic states, 2 runs (64 to 72 atoms): 151 to 201 s each on 16 vCPUs (AMD EPYC).", "optB88-vdW single point on a slab in our DFT code, with a search for lower electronic states, 2 runs (64 to 72 atoms): 45 to 283 s each on 16 vCPUs (AMD EPYC, Intel Xeon).", "RPBE single point on a slab in our DFT code, with a search for lower electronic states, 2 runs (64 to 72 atoms): 29 to 104 s each on 16 vCPUs (AMD EPYC, Intel Xeon).", "searches for saddles and their ends with a learned potential, and not DFT (72 atoms): 16 s on one shared H100.", "rev-vdW-DF2 force constants of an adsorbate by finite differences in our DFT code, 2 runs (72 atoms): 798 to 2,081 s each on 16 vCPUs (AMD EPYC, Intel Xeon)."]}